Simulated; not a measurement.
{"step": "Co(tmeda)Cl2* + Al(CH3)2* → Co(tmeda)Cl* + Al(CH3)2Cl*", "abbreviations": {"tmeda": "tetramethylethylenediamine, C6H16N2"}, "face": "CoAl(110)", "about": "Part of a network of reactions for the thermal atomic layer deposition of CoAl on itself. The slab was cut from the crystal at rev-vdW-DF2's lattice (a = 2.839 Å), and is 6.2 Å thick, with its lowest 50% of atoms held and Al and Co outermost. It's the face that NiAl and RhAl have lowest in rev-vdW-DF2, and its surface energy is 5% above that of CoAl's own lowest, (210), at the middle of the film's range of chemical potentials. In rev-vdW-DF2's tests of this slab with Cl, CO and an adatom, a finer k-mesh than the energies' moved an energy of adsorption by up to 0.02 eV (0.8%), a wider cell (where the site was the same) by 0.006 eV (0.3%), and more held layers by 0.04 eV (1.9%), where the percentages are of those energies' mean size. The clean slab has no moment in rev-vdW-DF2, but r²SCAN+rVV10 has a magnetic state that is 41 meV an atom lower, which isn't used.", "method": "Plane-wave PAW DFT in our DFT code. rev-vdW-DF2 made the structures and vibrations, from starts that learned potentials proposed, and r²SCAN+rVV10, optB88-vdW and RPBE are single points on those structures. optB88-vdW is close kin to rev-vdW-DF2, so their agreement shows little, and RPBE has no dispersion, so it binds large fragments too weakly. A star marks what is adsorbed. Each fragment is alone in its cell on a clean face, where a film that grows is crowded and rough. Energies are electronic, with no zero-point energy unless they say so. The slab is Al56Co56, with its lowest 56 atoms held, in a cell of 1.60 nm² by 25 Å, with a dipole correction. Its k-mesh is 2×2 shifted for structures and 2×2 shifted for energies, which are extrapolated from a Gaussian smearing of 0.2 eV. Each energy had a search for lower electronic states. rev-vdW-DF2's also tested for a magnet, and the other methods have spin only where it found one. Wavenumbers are with the slab held still, so by the reduced mass the stretch of a bond to one of its atoms is too low, by up to about half where that atom is much the lighter. Reactants and products are each at their lowest found, and apart, from runs that aren't among those timed here. For a metal complex that any cycle doses, a whole silane, H2, O2, O3 and N2O, that is only among the forms in which it lands from the gas. Atoms count as bonded within 1.22 times the sum of their covalent radii plus 0.1 Å, and hollows of different stacking aren't told apart.", "search": "The learned potential PET-MAD began 18 scans and 40 guesses with the bonds half made, and refined the lowest, which it also tried at 24 other places. Another learned potential climbed from 32 copies of the lowest tops. DFT tried 4 of the lowest paths, and a lower one may exist. Moves between sites and conformers are taken to be faster than the step. One calculator jumped between all these structures, which is the likely cause of any warning on its trajectory's energy.", "known_errors": ["Against 15 barriers of small molecules on Ru, Rh, Ir and NiAl, derived from measurements (three are those of functionals that match molecular beams, one of them RPBE), the mean absolute error was 0.41 eV (46% of the mean size) in rev-vdW-DF2, 0.50 (55%) in r²SCAN+rVV10, 0.35 (39%) in optB88-vdW and 0.16 (18%) in RPBE. On average rev-vdW-DF2 put the 7 from the gas 0.56 eV (77%) too low, the 5 splittings on the surface 0.29 eV (31%) too low and the 3 recombinations 0.28 eV (22%) too high. In rev-vdW-DF2, 29 differences between them of over 0.2 eV (0.87 on average) were 58% off, and 86% had the right sign. So rev-vdW-DF2 missed our pass mark (0.2 eV and 25%, with differences under 50% off and 85% right in sign). RPBE met it. Trends between faces are barely tested. No measured case had a halogen, a precursor or a large ligand, or was on Mo or a silicide.", "In all 26 whole reactions that were checked against tabulated enthalpies (of metal halides, carbonyls and RuO₄), all four methods put the way from the gaseous precursor to the film too far uphill, by a mean 1.6 to 1.9 eV a molecule (47% to 57% of the mean size). Their spread doesn't show this error, and how it's shared among the steps is unknown.", "A random 162 steps were searched again on PET-MAD alone, about three times as hard and from another seed. In rev-vdW-DF2 its top was over 0.1 eV lower (about 14% of a typical barrier) in 24, and that much higher in 11. Only 10 of the lower ones were converged saddles that lead to the products, and those were at most 0.5 eV lower.", "As a test of the program alone, VASP made r²SCAN+rVV10 single points on the same structures for 1099 steps of smaller fragments without spin. Its barriers differed from our DFT code's by a mean 0.004 eV (0.6% of their mean size), and by at most 0.03."], "outcome": "On the lowest proposed path DFT couldn't converge this step's saddle, so the barrier is only an estimate, which may be too high or too low. The top is no stationary point: DFT relaxed it with its reacting coordinates held where PET-MAD's path was highest, and with springs on any other bond within the adsorbate that was about to part. Its distances from the slab were held too, as a first relaxation slid away from that point or was otherwise unsound. ", "reaction_energy_eV": {"rev-vdW-DF2": -0.77, "optB88-vdW": -0.78, "RPBE": -0.66, "signs": "agree"}, "in_rev-vdW-DF2": {"apart": {"Co(tmeda)Cl2*": "Co to 1 Al and 1 Co; Cl to 2 Al and 1 Co; Cl to 1 Co", "Al(CH3)2*": "Al to 2 Al and 2 Co", "Al(CH3)2Cl*": "Al to 2 Al and 2 Co; Cl to 1 Co", "Co(tmeda)Cl*": "Co to 2 Al and 1 Co; Cl to 1 Co"}, "at_the_top": {"bonds_to_the_slab_Å": {"Co1–Al(s)": [2.52], "Co1–Co(s)": [2.79], "H24–Co(s)": [1.84], "Cl26–Co(s)": [2.3], "Cl27–Co(s)": [2.26], "Al28–Co(s)": [2.39], "Al28–Al(s)": [3.07, 3.13]}, "own_bonds_Å": {"Co1–N6": 2.25, "C2–N6": 1.49, "N6–C7": 1.47, "N6–C11": 1.49, "C11–C14": 1.51, "Co1–N17": 2.12, "C14–N17": 1.48, "N17–C18": 1.49, "N17–C22": 1.47, "Co1–Cl26": 2.58, "Co1–Cl27": 2.28, "Cl26–Al28": 2.54, "Al28–C29": 1.99, "Al28–C33": 2.0}, "bader_charge_e": -0.15, "bader_charges_e": {"Co1": 0.44, "C2": 0.3, "N6": -0.94, "C7": 0.27, "C11": 0.3, "C14": 0.29, "N17": -0.94, "C18": 0.28, "C22": 0.27, "Cl26": -0.69, "Cl27": -0.59, "Al28": 2.1, "C29": -0.68, "C33": -0.69}, "work_function_eV": {"clean": 5.01, "with_it": 3.79}, "d_band_centre_of_the_bonded_atoms_when_clean_eV": -0.72, "moment_of_the_cell_μB": 2.99, "largest_move_of_a_slab_atom_Å": 0.2, "wavenumbers_cm-1": "16 45 49 60 63 80 92 99 105 116 124 125 136 144 155 157 168 175 176 188 191 212 219 226 232 239 240 269 280 297 333 357 392 418 448 454 475 487 543 553 585 595 626 635 693 762 781 904 941 979 983 990 1019 1049 1058 1076 1100 1135 1154 1156 1164 1182 1219 1220 1257 1279 1301 1340 1366 1377 1382 1386 1392 1394 1403 1412 1415 1418 1421 1428 1434 1442 1444 1445 1455 1466 2584 2855 2862 2895 2896 2898 2903 2905 2906 2922 2944 2961 2966 2976 2986 2989 2992 3008 3034 3054 3071 3074"}}, "notes": ["Whatever has over nine atoms other than H is in a wider cell than the rest. Each energy is taken against its own cell's clean slab."], "doubts": ["Some of these results are doubtful; see the notes after them."], "notes_on_the_results": {"doubts": ["Co(tmeda)Cl2* has a moment, but r²SCAN+rVV10 would make the whole slab a magnet. So that method ran without spin, and its energy includes rev-vdW-DF2's change with spin, of -0.65 eV.", "Co(tmeda)Cl2* has a moment in RPBE that differs from rev-vdW-DF2's by over 2 μB, so that energy may include the slab's own magnetism.", "Co(tmeda)Cl* has a moment, but r²SCAN+rVV10 would make the whole slab a magnet. So that method ran without spin, and its energy includes rev-vdW-DF2's change with spin, of -0.22 eV.", "The top has a moment, but r²SCAN+rVV10 would make the whole slab a magnet. So that method ran without spin, and its energy includes rev-vdW-DF2's change with spin, of -0.47 eV."]}, "run_times": ["a search for a fragment's poses with the learned potential PET-MAD (139 atoms): 1,098 s on 16 vCPUs (AMD EPYC).", "a search for a step's saddles with the learned potential PET-MAD (148 atoms): 3,056 s on 16 vCPUs (AMD EPYC).", "rev-vdW-DF2 search for a saddle and its ends in our DFT code, with the learned potential PET-MAD choosing the steps, 2 runs (148 atoms): 11,848 to 18,824 s each on 16 vCPUs (AMD EPYC).", "rev-vdW-DF2 relaxation of a slab in our DFT code (112 atoms): 90 s on 16 vCPUs (AMD EPYC).", "rev-vdW-DF2 single point on a slab in our DFT code, with a search for lower electronic states, 4 runs (112 to 148 atoms): 39 to 1,144 s each on 16 vCPUs (AMD EPYC).", "r²SCAN+rVV10 single point on a slab in our DFT code, with a search for lower electronic states, 2 runs (112 to 148 atoms): 229 to 441 s each on 16 vCPUs (AMD EPYC, Intel Xeon).", "optB88-vdW single point on a slab in our DFT code, with a search for lower electronic states, 2 runs (112 to 148 atoms): 59 to 1,328 s each on 16 vCPUs (AMD EPYC).", "RPBE single point on a slab in our DFT code, with a search for lower electronic states, 2 runs (112 to 148 atoms): 37 to 1,337 s each on 16 vCPUs (AMD EPYC).", "searches for saddles and their ends with a learned potential, and not DFT (148 atoms): 24 s on one shared H100.", "rev-vdW-DF2 relaxation of a held top in our DFT code, with the learned potential PET-MAD choosing the steps, 2 runs (148 atoms): 318 to 390 s each on 16 vCPUs (AMD EPYC).", "rev-vdW-DF2 force constants of an adsorbate by finite differences in our DFT code, 6 runs (148 atoms): 1,644 to 10,061 s each on 16 vCPUs (AMD EPYC, Intel Xeon)."]}